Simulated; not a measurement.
{"formula": "Ti6ZnSb", "space_group": "Pm-3", "property": "orbital make-up of the electronic states", "method": {"name": "r²SCAN, with Löwdin's projections of the states", "program": "our DFT code", "known_error": "In our tests on 61 crystals, our DFT code and VASP agreed within 0.05 eV on a centre and 1 point on a share nine times in ten, but another choice of orbitals often changes a share by 10 to 60% of itself, and typically moves a centre by 0.1 eV, or by 0.3 for an early metal's d and 0.7 for a metal's p."}, "notes": ["Our DFT code projects the states on free atoms' orbitals, made orthogonal by Löwdin's method, and our own script averages over energy, so counts and shares are approximate.", "A shell's centre is the mean energy of the middle 80% of its filled states, over all its element's atoms, and its marks are the means around their 10% and 90% points. Its count includes its share of the bonds, so a formally empty shell has one too.", "In our tests against measurement (in arXiv:1505.05245 and arXiv:2007.11150), r²SCAN put the d states of Zn and Cd 1.6 to 3.2 eV too high.", "Energies are from the Fermi level, and states are counted down to −17 eV. A shell may have gaps between its marks, so its centre is a mean and needn't be a level. Weight in a distant band can pull a mark far out, and the centre too.", "Densities of states are of both spins, and are converged to about 5%, except beside narrow peaks and in dips. Those at the Fermi level are averaged over about 0.1 eV, so beside a steep edge they take in its tail.", "The rest of the states lies in shells that aren't named, such as most elements' outer s, or in no orbital, as between the atoms. Most metals' empty p shells aren't projected on, so their neighbours' counts and shares take in part of that weight.", "These states are calculated without spin–orbit coupling, which would split Sb 5p.", "The remaining notes are on the crystal's structure and ground state.", "r²SCAN can give a metal moments that are too large, or that the real one lacks, and can choose the wrong order."], "caution": "The crystal's structure or ground state is in some doubt; see the notes after the results.", "values": {"filled_shells": {"Ti 3d": {"electrons_per_atom": 3.0, "centre_eV": -1.26, "lower_mark_eV": -3.5, "upper_mark_eV": -0.3}, "Zn 3d": {"electrons_per_atom": 9.9, "centre_eV": -7.02, "lower_mark_eV": -7.1, "upper_mark_eV": -7.0}, "Sb 5s": {"electrons_per_atom": 1.5, "centre_eV": -10.8, "lower_mark_eV": -11.0, "upper_mark_eV": -7.9}, "Sb 5p": {"electrons_per_atom": 3.8, "centre_eV": -4.19, "lower_mark_eV": -5.4, "upper_mark_eV": -1.9}}, "states_at_the_fermi_level_per_eV_per_atom": 0.94, "mean_states_per_eV_per_atom_in_ranges_from_the_fermi_level": {"−1.5 to 0 eV": 1.22, "−0.3 to 0 eV": 0.96, "0 to 0.3 eV": 1.24, "0 to 1.5 eV": 0.97}, "shares_at_the_fermi_level_percent": {"Ti 3d": 88, "Sb 5p": 2, "the rest": 10}, "states_at_the_fermi_level_per_eV_per_atom_of_its_element": {"Ti 3d": 1.1, "Zn 3d": 0.023, "Sb 5s": 0.019, "Sb 5p": 0.13}}, "structure": {"cell": {"a": 5.142}, "sites": [["Ti", "6f", 0.2434, 0, 0.5], ["Zn", "1a", 0, 0, 0], ["Sb", "1b", 0.5, 0.5, 0.5]], "relaxed_in": "r²SCAN", "starting_structure": "a calculated one from the Open Quantum Materials Database"}, "ground_state": {"method": "r²SCAN", "program": "our DFT code", "energy_above_hull_meV_per_atom": 26, "magnetic_order": "ferrimagnetic", "kind_of_order_is_decided_in_this_method": false}, "notes_on_the_results": {"notes": ["Within 1.5 eV of the Fermi level the density of states, per eV and atom and averaged over about 0.1 eV, is highest (1.59) at −1.40 eV. It stays above half of that from −1.68 to +0.83 eV, which reaches beyond those 1.5 eV. Within 1.5 eV of the Fermi level it is lowest (0.48) at +1.05 eV.", "The remaining notes are on the crystal's structure and ground state.", "The magnetic order is undecided.", "In its magnetic order, a distortion strains the crystal by up to 0.4% and shifts atoms by up to 0.01 Å, which is averaged out in the structure that is given.", "The search for the ground state also went on from the structure and moments of another calculation of this crystal, which had ended lower than its usual starts, and whose times aren't counted here. That calculation began from the same starting structure."]}, "run_times": {"this_property": ["Our DFT code, r²SCAN single point with density of states (16 atoms, 175 k-points, 1,053-point k-mesh for the density of states, spin-polarised): 6.5 min on 4 vCPUs (Intel Xeon)."]}}